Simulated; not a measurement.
{"title": "The residual resistivity of Ru2Si (space group Pnma) with Si on sites of Ru, 6.2 for each 100 of all its sites, which is 9% of its Ru sites", "composition, at.%": {"Si": 39.6, "Ru": 60.4}, "the perfect crystal": "Ru2Si (space group Pnma), Pnma (62)", "series": ["The residual resistivity of Ru2Si (space group Pnma) with Si on sites of Ru", "The residual resistivity of Ru2Si (space group Pnma) with defects, about 6 for each 100 of all the crystal's sites", "The residual resistivity of silicides with Si on sites of the other element, about 6 for each 100 of all the crystal's sites"], "method": "The Kubo–Greenwood formula, summed by our own script on the levels and velocities of plane-wave PAW DFT in VASP 6.6.1, in r²SCAN, PBEsol and LDA, all on structures that PBEsol relaxed at 400 eV on 2×2×2 k-points. Each method has one self-consistent run on each cell, on 8 other inequivalent k-points, at 400 eV, with a Gaussian smearing of 0.1 eV and the PBE PAW datasets Si and Ru. The runs have no spin, and no moments were tried. A periodic cell conducts perfectly by itself, so each one's conductivity, as a mean over directions, was summed with an added scattering rate η of 0.1 to 0.5 eV (a Lorentzian's half width), and fitted to 1/(ρ + aη) + cη. The result is the cells' mean ρ, and the extrapolation is our own. The atoms are at rest, so it leaves out phonons, as well as grain boundaries, surfaces, spin–orbit coupling and localisation beyond the cell.", "structures found by": "Three supercells of different shapes each had 64 Si and 128 Ru sites. In each, 12 random Ru atoms were replaced by Si. Each cell was shaken and relaxed on the learned potential PET-MAD, and PBEsol then relaxed its atoms and its cell. The disorder is frozen in, and wasn't annealed. We didn't calculate whether the crystal would hold so much, or would hold it in this form, so a real film may instead have other defects, clusters or a second phase.", "our tests": "We compared about 680 of our results with about 3 defects for each 100 sites, in PBEsol, with the dilute limit by another method and program, which they needn't match exactly. In hosts with ample carriers, about 530 defects with no spin gave a median of 0.99 times that limit, with four fifths between 0.78 and 1.22 times, and all between 0.3 and 2.5. Another 70 weak scatterers, whose limit is under 5 µΩ·cm, gave 0.8 to 2.3 times, and 34 that were run with spin 0.2 to 1.9. In semimetals and other hosts with few carriers, 46 gave 0.1 to 3.3 times. That leaves out the cases that we call unresolved and ten whose guests lay in another place, and no larger amount was compared. The functionals share these errors, so their spread is no bound on them.", "lab check": "This method narrowly passed its lab check on crystals. r²SCAN (or PBEsol, for three with moments) was off by a factor of 1.32 on average, where our limit for passing is 1.35, against the measured residual resistivities of 21 crystals with 2 to 26% of vacancies or solutes. It gave 0.6 to 1.3 times the measured value, but 3.5 times for one nitride whose perfect crystal is unstable. It put in the right order all ten pairs that differ only in amount, and whose measured values differ by over 20%. None had interstitials or exchanged atoms, and none was of NiAl, TiN, Ru, Mo, Rh or Ir.", "results": {"r²SCAN": {"the residual resistivity, in µΩ·cm": 189, "the same from each cell alone, µΩ·cm": [184, 196, 188], "the same from η of 0.2 to 0.6 eV, µΩ·cm": 189, "the same for the perfect crystal, which should give zero, µΩ·cm": 11.7, "states at the Fermi level, per eV and atom": 0.6, "the perfect crystal's states there": 0.72}, "PBEsol": {"the residual resistivity, in µΩ·cm": 178, "the same from each cell alone, µΩ·cm": [172, 183, 178], "the same from η of 0.2 to 0.6 eV, µΩ·cm": 177, "the same for the perfect crystal, which should give zero, µΩ·cm": 13.6, "states at the Fermi level, per eV and atom": 0.66, "the perfect crystal's states there": 0.76}, "LDA": {"the residual resistivity, in µΩ·cm": 176, "the same from each cell alone, µΩ·cm": [170, 181, 175], "the same from η of 0.2 to 0.6 eV, µΩ·cm": 175, "the same for the perfect crystal, which should give zero, µΩ·cm": 13.6, "states at the Fermi level, per eV and atom": 0.67, "the perfect crystal's states there": 0.76}}, "the methods' range, as % of their mean": 7, "the resistivity over the number of defects for each 100 of all the sites, µΩ·cm": {"r²SCAN": 30, "PBEsol": 28, "LDA": 28}, "the relaxed cells, in PBEsol": {"density, g/cm³": 9.27, "the perfect crystal's density, g/cm³": 9.91, "swelling over the perfect crystal with as many sites, % by volume (unsure by 0.5 points or more)": 0.5, "the largest principal strain of any cell against the perfect crystal, at equal volumes, % (unsure by up to 2 points)": 2.5, "rms move of the atoms from their sites, Å": 0.25, "shortest and typical distance from an atom of the first element to the nearest of the second, Å": {"Si–Si": [2.37, 2.75], "Si–Ru": [2.28, 2.39], "Ru–Ru": [2.56, 2.69]}}, "the first cell": {"vectors, Å": [[-10.614, -3.99, -7.511], [-10.417, 4.009, 7.216], [-0.114, 12.013, -7.372]], "atoms, Å": [["Si", -11.62, 13.05, -4.51], ["Si", -4.21, -0.97, -2.98], ["Si", -14.21, 0.97, 0.58], ["Si", -1.59, 11.04, -8.13], ["Si", -11.56, 5.05, 2.83], ["Si", -4.47, 2.99, -3.22], ["Si", -14.0, 5.0, 0.59], ["Si", -1.25, 2.88, -0.86], ["Si", -11.89, 9.13, -4.55], ["Si", -14.9, 11.04, -3.16], ["Si", -14.5, 9.1, -6.62], ["Si", -12.07, 11.08, -0.9], ["Si", -6.26, 0.94, -4.3], ["Si", -9.45, 3.1, -3.09], ["Si", -9.08, 0.97, -6.75], ["Si", -6.59, 2.84, -0.9], ["Si", -7.86, 3.01, -5.64], ["Si", -16.44, 4.75, 0.28], ["Si", -6.17, 12.97, -4.36], ["Si", -9.32, 2.96, 4.22], ["Si", -8.94, 1.0, 0.6], ["Si", -17.37, 11.01, -8.4], ["Si", -6.15, 4.9, -4.5], ["Si", -9.68, 6.94, -2.98], ["Si", -9.32, 5.17, -6.64], ["Si", -6.76, 7.05, -0.87], ["Si", -7.15, 6.97, -3.41], ["Si", -16.87, 1.04, -4.54], ["Si", -9.52, 6.96, 4.15], ["Si", -9.17, 5.05, 0.71], ["Si", -17.24, 2.86, -1.09], ["Si", -6.05, 4.98, 0.36], ["Si", -6.22, 9.08, -4.66], ["Si", -9.45, 11.23, -3.08], ["Si", -9.46, 9.06, -6.86], ["Si", -7.11, 10.96, -0.88], ["Si", -8.83, 9.13, -4.18], ["Si", -16.99, 5.03, -4.78], ["Si", -9.76, 3.03, -10.47], ["Si", -8.92, 9.01, 0.61], ["Si", -16.98, 7.06, -1.05], ["Si", -18.63, 5.0, -2.1], ["Si", -16.89, 8.97, -4.52], ["Si", -9.72, 7.09, -10.39], ["Si", -19.58, 9.0, -6.92], ["Si", -6.92, 7.02, -8.18], ["Si", -11.7, 8.97, -12.11], ["Si", -15.01, -1.01, -3.21], ["Si", -3.92, 1.12, 0.68], ["Si", -12.23, 11.08, -8.15], ["Si", -13.52, 9.07, -9.21], ["Si", -12.37, -0.91, -3.62], ["Si", -11.56, 9.01, 2.74], ["Si", -4.12, 7.0, -3.27], ["Si", -4.05, 5.02, -6.71], ["Si", -11.94, 3.13, -8.22], ["Si", -2.79, 5.0, -1.96], ["Si", -11.32, 1.2, -4.5], ["Si", -14.71, 3.04, -3.25], ["Si", -14.25, 0.96, -6.64], ["Si", -12.13, 2.92, -0.87], ["Si", -11.65, 0.89, -6.93], ["Si", -11.63, 4.97, -11.83], ["Si", -4.26, 10.87, -3.11], ["Si", -3.7, 9.09, -6.71], ["Si", -12.17, 6.98, -8.42], ["Si", -15.26, 6.78, -8.08], ["Si", -11.53, 5.05, -4.38], ["Si", -15.02, 6.92, -3.29], ["Si", -14.39, 4.7, -6.81], ["Si", -12.06, 7.01, -0.87], ["Si", -13.12, 7.08, -5.69], ["Si", -17.02, 13.07, -4.7], ["Si", -9.43, -0.9, -3.08], ["Si", -19.24, 1.07, 0.48], ["Si", -7.05, 11.0, -8.21], ["Ru", -15.59, 2.97, 1.94], ["Ru", -10.62, 13.09, -2.25], ["Ru", -13.01, 2.96, 1.44], ["Ru", -13.27, 13.11, -1.75], ["Ru", -14.07, 13.03, -4.32], ["Ru", -12.2, 3.05, 4.03], ["Ru", -11.36, 0.99, 0.43], ["Ru", -4.57, 11.07, -7.92], ["Ru", -5.38, 2.73, -5.61], ["Ru", -10.5, 4.98, 5.07], ["Ru", -13.05, 7.06, 1.36], ["Ru", -2.71, 0.97, -1.49], ["Ru", -13.98, 5.01, 3.05], ["Ru", -1.95, 3.07, -3.11], ["Ru", -11.5, 4.96, 0.33], ["Ru", -4.1, 3.27, -0.8], ["Ru", -15.81, 11.01, -5.46], ["Ru", -10.65, 9.06, -2.47], ["Ru", -13.18, 11.04, -5.89], ["Ru", -13.26, 9.13, -1.68], ["Ru", -14.22, 9.05, -4.22], ["Ru", -12.42, 11.11, -3.31], ["Ru", -11.96, 8.89, -7.09], ["Ru", -4.46, 7.09, -7.94], ["Ru", -10.28, 3.23, -5.46], ["Ru", -5.36, 1.05, -2.05], ["Ru", -8.01, 1.0, -1.66], ["Ru", -8.76, 1.09, -4.31], ["Ru", -7.01, 3.06, -3.28], ["Ru", -9.71, 2.97, -0.59], ["Ru", -10.35, 3.03, 1.97], ["Ru", -15.89, 8.72, -9.51], ["Ru", -7.68, 3.23, 1.25], ["Ru", -7.98, 13.04, -1.72], ["Ru", -8.62, 13.0, -4.47], ["Ru", -6.85, 2.96, 3.97], ["Ru", -6.4, 0.88, 0.59], ["Ru", -9.58, 15.02, -0.62], ["Ru", -10.59, 7.22, -5.24], ["Ru", -5.49, 5.25, -2.2], ["Ru", -7.92, 7.56, -5.74], ["Ru", -7.94, 4.9, -1.36], ["Ru", -8.63, 5.22, -4.27], ["Ru", -6.87, 4.93, -6.76], ["Ru", -9.68, 7.02, -0.6], ["Ru", -10.47, 7.0, 1.96], ["Ru", -15.82, 1.07, -2.34], ["Ru", -7.78, 6.98, 1.38], ["Ru", -18.47, 0.87, -1.88], ["Ru", -8.65, 5.0, 3.06], ["Ru", -17.64, 3.08, -3.46], ["Ru", -19.77, 3.01, -0.96], ["Ru", -10.51, 10.95, -5.32], ["Ru", -5.52, 8.61, -2.4], ["Ru", -7.91, 10.64, -5.85], ["Ru", -8.09, 8.82, -1.83], ["Ru", -7.0, 10.92, -3.3], ["Ru", -6.13, 9.04, -7.1], ["Ru", -9.63, 10.97, -0.67], ["Ru", -10.43, 11.01, 1.93], ["Ru", -16.07, 4.99, -2.15], ["Ru", -18.41, 7.02, -6.03], ["Ru", -19.49, 5.01, -4.38], ["Ru", -17.68, 6.99, -3.38], ["Ru", -16.8, 5.07, -7.22], ["Ru", -8.94, 2.96, -8.03], ["Ru", -10.56, 6.96, -12.79], ["Ru", -16.02, 9.02, -2.17], ["Ru", -18.41, 11.05, -6.05], ["Ru", -8.27, 5.3, -9.09], ["Ru", -19.4, 9.04, -4.38], ["Ru", -7.23, 7.06, -10.71], ["Ru", -16.92, 9.06, -7.05], ["Ru", -9.9, 7.03, -7.91], ["Ru", -5.05, 3.06, 1.87], ["Ru", -11.16, 9.41, -9.74], ["Ru", -13.01, -1.05, -6.18], ["Ru", -14.14, 9.08, -11.64], ["Ru", -11.21, -2.98, -7.06], ["Ru", -14.93, 10.93, -8.09], ["Ru", -5.31, 6.97, -5.39], ["Ru", -10.9, 1.09, -9.17], ["Ru", -2.66, 6.97, -5.9], ["Ru", -3.66, 4.94, -4.32], ["Ru", -1.82, 6.93, -3.13], ["Ru", -11.36, 9.03, 0.26], ["Ru", -3.85, 6.81, -0.8], ["Ru", -15.68, 2.83, -5.63], ["Ru", -10.6, 1.06, -2.2], ["Ru", -12.87, 2.75, -6.02], ["Ru", -13.2, 0.92, -1.72], ["Ru", -13.9, 0.89, -4.29], ["Ru", -12.26, 3.0, -3.36], ["Ru", -14.81, 2.98, -0.67], ["Ru", -5.17, 11.04, -5.37], ["Ru", -10.87, 4.94, -9.45], ["Ru", -2.59, 11.2, -5.92], ["Ru", -13.63, 5.28, -9.06], ["Ru", -3.44, 9.03, -4.34], ["Ru", -12.4, 7.03, -10.78], ["Ru", -11.43, 13.04, 0.34], ["Ru", -15.62, 7.08, -5.65], ["Ru", -10.62, 4.96, -2.17], ["Ru", -13.28, 4.89, -1.76], ["Ru", -13.98, 4.99, -4.5], ["Ru", -12.51, 7.03, -3.25], ["Ru", -11.87, 5.22, -6.77], ["Ru", -14.59, 7.01, -0.87], ["Ru", -10.42, -0.77, -5.51], ["Ru", -5.54, 9.06, -9.6], ["Ru", -7.71, -0.83, -5.99], ["Ru", -8.2, 8.97, -9.02], ["Ru", -9.07, 9.06, -11.62], ["Ru", -7.07, -1.01, -3.26], ["Ru", -16.62, 0.98, 0.25], ["Ru", -9.79, 11.07, -7.97]]}, "run_times": ["relaxations with the learned potential PET-MAD, and not DFT, 4 runs (192 atoms): 39 to 111 s each on 4 vCPUs (AMD EPYC, Intel Xeon).", "PBEsol relaxation, in VASP, 7 runs (192 atoms): 631 to 3,826 s each on 32 vCPUs (AMD EPYC).", "r²SCAN single point with optical matrix elements, in VASP, 6 runs (192 atoms): 1,501 to 3,316 s each on 32 vCPUs (AMD EPYC, Intel Xeon).", "PBEsol single point with optical matrix elements, in VASP, 6 runs (192 atoms): 907 to 1,647 s each on 32 vCPUs (AMD EPYC, Intel Xeon).", "LDA single point with optical matrix elements, in VASP, 6 runs (192 atoms): 1,113 to 1,924 s each on 32 vCPUs (AMD EPYC, Intel Xeon)."]}